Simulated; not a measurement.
{"formula": "Bi4Si3O12", "space_group": "I-43d", "property": "the elastic constants, and the bulk, shear and Young's moduli", "method": {"name": "small strains, starting from the crystal as relaxed in LAK", "program": "VASP 6.6.1", "run_in": "LAK", "as_run": ["VASP strained the relaxed crystal, in LAK."], "in_general": "The cell is strained slightly along each independent direction, its atoms are relaxed, and the elastic constants are read from the stresses, in the ground state's own method and magnetic order. The moduli are Hill's means for a dense polycrystal at 0 K. They say how a perfect crystal gives at first, and nothing of when it yields or breaks. Our DFT code, VASP or ABINIT gives the forces and stresses, and our own scripts fit the constants to them. Outside our DFT code they also relax the atoms, and they correct VASP's stress for its cutoff."}, "notes": ["VASP strained the relaxed crystal, in LAK."], "structure": {"cell": {"a": 10.406}, "sites": [["Bi", "16c", 0.0847, 0.0847, 0.0847], ["Si", "12a", 0.375, 0, 0.25], ["O", "48e", 0.0387, 0.1167, 0.6908]], "relaxed_in": "LAK", "starting_structure": "a measured one from the Crystallography Open Database"}, "values": {"bulk_modulus_in_GPa": 63, "shear_modulus_in_GPa": 53, "Young's_modulus_in_GPa": 125}, "notes_on_the_results": {"notes": ["Elastic constants in GPa (atoms relaxed under strains of about 1%): C₁₁ = 140, C₁₂ = 24.7, C₄₄ = 50.8.", "A polycrystal, by Hill's mean: bulk modulus 63.3 GPa, shear modulus 53.5 GPa, Young's modulus 125 GPa, Poisson's ratio 0.17."]}, "run_times": {"this_calculation": ["The learned potential PET-OMat, finite-difference Hessian to precondition DFT's relaxation, 3 runs (38 atoms): 6 to 9 s each on 4 vCPUs (AMD EPYC), summing to 24 s.", "VASP, LAK relaxation in a fixed cell for the elastic constants, 3 runs (38 atoms, 32 k-points): from 11 min (2 steps) to 34 min (7 steps) on 16 vCPUs, summing to 71 min.", "Together these used 19 vCPU-hours."]}}